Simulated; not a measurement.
{"formula": "Sc2MgIr4In", "space_group": "P4/mmm", "property": "orbital make-up of the electronic states", "method": {"name": "r²SCAN, with Löwdin's projections of the states", "program": "our DFT code", "known_error": "In our tests on 61 crystals, our DFT code and VASP agreed within 0.05 eV on a centre and 1 point on a share nine times in ten, but another choice of orbitals often changes a share by 10 to 60% of itself, and typically moves a centre by 0.1 eV, or by 0.3 for an early metal's d and 0.7 for a metal's p."}, "notes": ["Our DFT code projects the states on free atoms' orbitals, made orthogonal by Löwdin's method, and our own script averages over energy, so counts and shares are approximate.", "A shell's centre is the mean energy of the middle 80% of its filled states, over all its element's atoms, and its marks are the means around their 10% and 90% points. Its count includes its share of the bonds, so a formally empty shell has one too.", "Energies are from the Fermi level, and states are counted down to −12 eV, or −17 for Sc 3d, In 5s and In 5p. A shell may have gaps between its marks, so its centre is a mean and needn't be a level. Weight in a distant band can pull a mark far out, and the centre too.", "Densities of states are of both spins, and are converged to about 5%, except beside narrow peaks and in dips. Those at the Fermi level are averaged over about 0.1 eV, so beside a steep edge they take in its tail.", "The rest of the states lies in shells that aren't named, such as most elements' outer s, or in no orbital, as between the atoms. Most metals' empty p shells aren't projected on, so their neighbours' counts and shares take in part of that weight.", "The d shell of Sc is wide enough to take in part of the neighbours' states, so its weight in the filled states and at the Fermi level can be too high.", "These states are calculated without spin–orbit coupling, which would split In 5p and Ir 5d."], "values": {"filled_shells": {"Sc 3d": {"electrons_per_atom": 1.9, "centre_eV": -2.57, "lower_mark_eV": -4.8, "upper_mark_eV": -0.6}, "Ir 5d": {"electrons_per_atom": 8.2, "centre_eV": -2.38, "lower_mark_eV": -4.1, "upper_mark_eV": -1.0}, "In 5s": {"electrons_per_atom": 1.1, "centre_eV": -6.65, "lower_mark_eV": -8.4, "upper_mark_eV": -1.5}, "In 5p": {"electrons_per_atom": 2.3, "centre_eV": -3.69, "lower_mark_eV": -5.9, "upper_mark_eV": -0.7}}, "states_at_the_fermi_level_per_eV_per_atom": 0.32, "mean_states_per_eV_per_atom_in_ranges_from_the_fermi_level": {"−1.5 to 0 eV": 0.87, "−0.3 to 0 eV": 0.39, "0 to 0.3 eV": 0.26, "0 to 1.5 eV": 0.31}, "shares_at_the_fermi_level_percent": {"Ir 5d": 34, "Sc 3d": 26, "In 5p": 14, "In 5s": 1, "the rest": 25}, "states_at_the_fermi_level_per_eV_per_atom_of_its_element": {"Sc 3d": 0.32, "Ir 5d": 0.21, "In 5s": 0.034, "In 5p": 0.36}}, "structure": {"cell": {"a": 4.501, "c": 6.36}, "sites": [["Sc", "1a", 0, 0, 0], ["Sc", "1d", 0.5, 0.5, 0.5], ["Mg", "1b", 0, 0, 0.5], ["Ir", "4i", 0, 0.5, 0.2551], ["In", "1c", 0.5, 0.5, 0]], "relaxed_in": "r²SCAN", "starting_structure": "a calculated one from the Open Quantum Materials Database"}, "ground_state": {"method": "r²SCAN", "program": "our DFT code", "energy_above_hull_meV_per_atom": 1, "magnetic_order": "none"}, "notes_on_the_results": {"notes": ["Within 1.5 eV of the Fermi level the density of states, per eV and atom and averaged over about 0.1 eV, is highest (1.72) at the lower end of that range. Within 1.5 eV of the Fermi level it is lowest (0.064) at +0.70 eV."]}, "run_times": {"this_property": ["Our DFT code, r²SCAN single point with density of states (8 atoms, 384 k-points, 2,475-point k-mesh for the density of states): 14 s on 16 vCPUs (AMD EPYC)."]}}